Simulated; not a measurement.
{"material": "amorphous Hf₅₁Si₄₉ oxynitride with 20% N", "family": "amorphous high-κ oxides", "design": {"base": "Hf", "second": "Si", "second_percent": 49, "third": null, "third_percent": 0, "fourth": null, "fourth_percent": 0, "nitrogen": 20}, "nominal_atomic_percent": {"Hf": 18.1, "N": 12.9, "O": 51.61, "Si": 17.39}, "method": "One cell of this glass, which learned potentials quenched from the melt and DFT then relaxed. One cell's values scatter about the glass's. Springs kept the hot anions from pairing. So fast a quench leaves more disorder than a real glass has, and the composition may really crystallise or unmix. VASP then calculated the cells in r²SCAN+rVV10 at one k-point, without spin. A cell counts as relaxed if no force is over 0.15 eV/Å. A learned potential proposes how the ions follow a strain or a field, and directions in which it slides are pinned. That can leave one cell's modulus a fifth too high. The moduli are Voigt's averages, an upper bound. Neighbours are counted within 1.32 times the cation's usual distance to its three nearest anions, and their means are over the cations. The mean bond length averages each kind of bond's median. The formation energy is from the elements' crystals and molecules, whose runs had their own cutoff and k-meshes, with no correction. The electrons' responses are plain r²SCAN's. The spectrum is of independent electrons on a finer mesh, with the empty bands raised by HSE06's shift. Tauc's line is fitted where α is 30,000 to 200,000 per cm, and no gap is given where it ends well below the cells' lowest transitions. The index is at 633 nm, from ε∞ in a finite field, with that spectrum's dispersion.", "check_against_measurements": {"summary": "Against measurements on dense films and bulk glasses of oxides and oxynitrides, this method's mean error, and its root-mean-square error in a change, were: density 1% low and 5% (45 cases); Young's modulus 18% low and 21% (29 cases); index 1% high and 3% (34 cases); dielectric constant κ 3% low and 37% (76 cases); Tauc gap 13% low and 23% (31 cases, and 1 with no value). Over amorphous materials of all sorts, they were 1% high and 2% for 50 bond lengths, and 1% high and 13% for 53 coordination numbers. No formation energy or thermal conductivity was compared.", "properties": {"density": {"bar": "met", "least_change_taken_as_resolved": "12%"}, "Young's modulus": {"bar": "missed, with an error in a change of 21% (23% among films), against a bar of 11% and 64% for predicting no change", "least_change_taken_as_resolved": "26%"}, "refractive index": {"bar": "missed, with an error in a change of 4.1% among films, against a bar of 3.5% and 19% for predicting no change", "least_change_taken_as_resolved": "7%"}, "dielectric constant κ": {"bar": "missed, with an error in a change of 37% (45% among films), against a bar of 15% and 90% for predicting no change", "least_change_taken_as_resolved": "57%"}, "Tauc gap": {"bar": "missed, with an error in a change of 23%, against a bar of 9% and 39% for predicting no change", "least_change_taken_as_resolved": "26%"}, "mean bond length": {"bar": "missed, with an error in a change of 2.7% among films, against a bar of 2% and 22% for predicting no change", "least_change_taken_as_resolved": "4%"}, "mean coordination number": {"bar": "missed, with an error in a change of 13% (15% among films), against a bar of 10% and 69% for predicting no change", "least_change_taken_as_resolved": "17%"}}}, "atoms_in_the_cell": {"Hf": 19, "N": 14, "O": 53, "Si": 18}, "density_g_per_cm3": 6.384, "youngs_modulus_gpa": 126.351, "mean_coordination": 5.135, "mean_bond_length_angstrom": 1.954, "formation_energy_ev_per_atom": -2.879, "static_dielectric_constant": 12.217, "refractive_index": 1.961, "tauc_gap_ev": 4.259, "bulk_modulus_gpa": 97.732, "shear_modulus_gpa": 49.182, "electronic_dielectric_constant": 3.732, "hse06_gap_between_levels_at_gamma_ev": 4.478, "failures": [], "structure_from_the_learned_potential": {"cubic_cell_side_angstrom": 10.894, "positions_angstrom": {"Hf": [[6.164, 3.153, 2.94], [3.724, 4.262, 1.486], [5.555, 2.893, 6.326], [0.325, 8.002, 4.449], [5.527, 7.626, 3.359], [2.94, 5.697, 9.749], [8.252, 3.409, 8.332], [5.681, 9.877, 0.948], [2.927, 8.149, 1.098], [5.061, 2.198, 10.168], [2.428, 7.79, 7.556], [0.725, 4.767, 4.436], [0.363, 5.926, 1.136], [7.815, 8.001, 8.307], [7.74, 0.344, 9.382], [2.321, 0.518, 7.917], [5.695, 6.152, 7.009], [9.982, 8.644, 10.726], [6.756, 9.959, 5.999]], "N": [[9.738, 5.036, 7.935], [6.14, 0.813, 2.879], [9.195, 1.617, 8.725], [4.05, 4.532, 6.244], [8.23, 2.977, 3.345], [9.959, 7.944, 8.546], [0.169, 3.398, 3.027], [1.168, 1.787, 9.266], [9.876, 6.35, 10.429], [0.384, 10.468, 8.264], [9.983, 10.86, 10.657], [7.079, 9.239, 2.442], [3.371, 3.392, 10.342], [9.467, 4.934, 1.609]], "O": [[8.14, 4.151, 10.131], [9.437, 2.353, 1.031], [5.643, 9.109, 4.668], [4.793, 5.475, 10.651], [2.622, 2.756, 2.13], [0.981, 4.473, 10.476], [5.415, 2.939, 1.07], [6.24, 8.194, 7.06], [3.583, 7.607, 2.881], [5.337, 9.213, 9.946], [7.784, 2.493, 6.283], [8.75, 9.624, 7.129], [2.684, 5.035, 3.904], [2.162, 10.873, 6.075], [5.354, 7.702, 0.985], [1.408, 9.545, 3.875], [4.999, 6.503, 5.051], [9.29, 4.421, 5.325], [10.652, 6.319, 5.634], [7.99, 10.706, 4.669], [3.466, 2.208, 7.169], [2.973, 7.687, 9.992], [9.195, 7.979, 1.461], [5.177, 4.889, 2.66], [6.465, 2.226, 8.738], [0.855, 8.03, 0.767], [2.51, 5.877, 0.969], [3.677, 10.87, 3.903], [3.774, 9.943, 1.219], [8.956, 0.171, 2.292], [1.428, 3.664, 5.932], [1.203, 6.518, 8.569], [3.552, 9.543, 7.873], [6.426, 0.653, 10.861], [3.94, 6.526, 7.988], [2.175, 4.179, 8.317], [9.407, 8.437, 3.955], [4.047, 0.584, 9.269], [7.283, 6.115, 0.649], [0.611, 0.987, 1.723], [6.558, 4.071, 4.902], [4.738, 2.464, 4.299], [5.555, 0.735, 5.736], [8.028, 9.226, 9.913], [1.481, 1.343, 4.091], [8.017, 6.552, 6.627], [6.468, 4.398, 7.533], [2.494, 6.865, 5.751], [6.256, 10.568, 8.028], [6.492, 6.769, 9.222], [0.554, 6.451, 3.145], [7.403, 6.822, 3.328], [0.573, 8.632, 6.455]], "Si": [[1.267, 2.117, 2.703], [4.999, 0.827, 4.151], [1.787, 3.258, 9.721], [10.465, 6.291, 8.828], [10.628, 0.843, 9.258], [9.965, 0.834, 1.224], [8.302, 8.045, 2.805], [2.728, 3.648, 6.866], [10.367, 9.264, 7.499], [9.368, 5.672, 6.41], [8.627, 5.328, 0.221], [5.955, 6.591, 10.789], [2.162, 10.835, 4.474], [7.572, 10.771, 3.114], [3.54, 5.726, 5.088], [9.503, 3.412, 2.288], [8.072, 3.414, 4.96], [4.831, 10.101, 8.764]]}}, "structure_relaxed_by_dft": {"cubic_cell_side_angstrom": 10.872, "positions_angstrom": {"Hf": [[6.162, 3.188, 2.937], [3.709, 4.288, 1.506], [5.539, 2.869, 6.329], [0.346, 7.982, 4.451], [5.52, 7.553, 3.338], [2.946, 5.69, 9.712], [8.225, 3.404, 8.325], [5.677, 9.865, 0.966], [2.924, 8.138, 1.092], [5.056, 2.199, 10.168], [2.418, 7.778, 7.537], [0.716, 4.762, 4.429], [0.353, 5.929, 1.148], [7.78, 7.998, 8.294], [7.736, 0.325, 9.373], [2.333, 0.512, 7.904], [5.692, 6.133, 6.995], [9.951, 8.622, 10.71], [6.728, 9.93, 5.968]], "N": [[9.707, 5.017, 7.919], [6.137, 0.793, 2.851], [9.169, 1.618, 8.703], [4.037, 4.515, 6.226], [8.223, 2.963, 3.343], [9.935, 7.928, 8.516], [0.186, 3.414, 2.99], [1.167, 1.782, 9.249], [9.834, 6.35, 10.402], [0.385, 10.452, 8.25], [9.934, 10.847, 10.617], [7.098, 9.196, 2.422], [3.353, 3.393, 10.346], [9.424, 4.939, 1.622]], "O": [[8.098, 4.154, 10.123], [9.408, 2.356, 1.017], [5.627, 9.076, 4.629], [4.779, 5.468, 10.639], [2.652, 2.736, 2.135], [0.951, 4.468, 10.476], [5.404, 2.973, 1.08], [6.223, 8.167, 7.026], [3.571, 7.586, 2.879], [5.337, 9.187, 9.939], [7.769, 2.492, 6.287], [8.721, 9.629, 7.143], [2.69, 5.0, 3.87], [2.164, 10.839, 6.065], [5.318, 7.692, 0.98], [1.408, 9.527, 3.851], [4.985, 6.486, 5.043], [9.29, 4.407, 5.301], [10.64, 6.303, 5.635], [7.976, 10.68, 4.657], [3.462, 2.203, 7.164], [2.96, 7.691, 9.942], [9.243, 7.915, 1.501], [5.195, 4.949, 2.66], [6.446, 2.196, 8.717], [0.859, 8.02, 0.737], [2.496, 5.882, 0.965], [3.662, 0.001, 3.883], [3.757, 9.937, 1.202], [8.965, 0.165, 2.292], [1.417, 3.659, 5.921], [1.198, 6.509, 8.552], [3.56, 9.519, 7.843], [6.407, 0.65, 10.841], [3.927, 6.509, 7.96], [2.167, 4.175, 8.312], [9.397, 8.412, 3.992], [4.046, 0.579, 9.262], [7.267, 6.148, 0.648], [0.621, 1.007, 1.682], [6.552, 4.069, 4.91], [4.748, 2.474, 4.276], [5.539, 0.731, 5.713], [8.0, 9.18, 9.933], [1.449, 1.343, 4.082], [7.988, 6.523, 6.613], [6.428, 4.372, 7.542], [2.469, 6.838, 5.718], [6.248, 10.523, 8.011], [6.46, 6.751, 9.188], [0.571, 6.439, 3.146], [7.412, 6.781, 3.351], [0.585, 8.611, 6.449]], "Si": [[1.277, 2.12, 2.685], [4.998, 0.832, 4.119], [1.772, 3.253, 9.727], [10.439, 6.275, 8.808], [10.606, 0.85, 9.232], [9.945, 0.837, 1.205], [8.31, 8.005, 2.821], [2.714, 3.645, 6.86], [10.344, 9.254, 7.486], [9.351, 5.655, 6.395], [8.601, 5.335, 0.228], [5.934, 6.59, 10.76], [2.152, 10.821, 4.459], [7.573, 10.736, 3.097], [3.531, 5.703, 5.065], [9.484, 3.412, 2.278], [8.065, 3.397, 4.956], [4.827, 10.071, 8.753]]}}, "run_times": ["melt and quench on the learned potential PET-MAD-S 1.6 (with VASP's single points, to correct its pressure), 6 runs (96 to 104 atoms): 5,054 to 6,719 s each on 4 vCPUs (AMD EPYC).", "r²SCAN+rVV10 relaxation in VASP, 6 runs (96 to 104 atoms): 227 to 620 s each on 16 vCPUs (AMD EPYC, Intel Xeon).", "r²SCAN response to a field in VASP, 4 runs (96 to 104 atoms): 728 to 1,705 s each on 16 vCPUs (AMD EPYC, Intel Xeon).", "r²SCAN+rVV10 force constants in VASP, 4 runs (96 to 104 atoms): 574 to 851 s each on 16 vCPUs (AMD EPYC).", "r²SCAN+rVV10 elastic constants in VASP, 6 runs (96 to 104 atoms): 923 to 1,306 s each on 16 vCPUs (AMD EPYC).", "HSE06 levels in VASP, 4 runs (96 to 104 atoms): 123 to 216 s each on 16 vCPUs (AMD EPYC, Intel Xeon).", "r²SCAN optical spectrum in VASP, 4 runs (96 to 104 atoms): 637 to 769 s each on 16 vCPUs (AMD EPYC)."]}